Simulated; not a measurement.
{"formula": "Na2MnRh2Se6", "space_group": "C2/m", "property": "refractive index and optical absorption", "method": {"name": "r²SCAN by independent particles, moved to HSE06's gap, without excitons, local fields, phonons or spin–orbit coupling", "program": "dft", "known_error": "We have no test on magnets, and in our tests on 54 other crystals with direct gaps over 1.2 eV, it missed the refractive index measured below the gap by 3% on average."}, "notes": ["In a magnet one shift for all transitions is crude, and those within an ion's own shell, which colour many such crystals, are missing.", "HSE06 can hold up moments and open a false gap in a compound that is really a metal, as many with one d electron or a mixed valence are.", "The onsets share the error of HSE06's gap. In our tests on 44 magnetic insulators of 3d metals, HSE06 missed the measured gap, mostly an edge of absorption, by 0.7 eV on average, and was usually too wide.", "The remaining notes are on the crystal's structure and ground state.", "r²SCAN can choose the wrong magnetic order, or give one to a crystal that really has none."], "caution": "The crystal's structure or ground state is in some doubt; see the notes after the results.", "structure": {"cell": {"a": 6.398, "b": 11.099, "c": 7.16, "beta": 107.42}, "sites": [["Na", "4g", 0, 0.1656, 0], ["Mn", "2c", 0, 0, 0.5], ["Rh", "4h", 0, 0.3322, 0.5], ["Se", "4i", 0.2675, 0, 0.3066], ["Se", "8j", 0.231, 0.1667, 0.692]], "relaxed_in": "r²SCAN", "starting_structure": "a calculated one from the Alexandria database"}, "values": {"refractive_index_at_long_wavelengths": 3.67, "electronic_permittivity": 13.4, "refractive_index_at_589_nm": 3.59, "refractive_index_at_589_nm_by_polarisation": {"nearly perpendicular to the ab plane": 3.01, "at 23° from b": 3.65, "at 23° from a": 4.08}, "birefringence_at_long_wavelengths": 0.97, "birefringence_at_589_nm": 1.072, "abbe_number": null, "onset_of_direct_absorption_at_1_per_μm_eV": 0.85, "onset_above_band_gap_eV": 0.09, "onset_of_direct_absorption_at_10_per_μm_eV": 1.06, "direct_absorption_at_589_nm_per_μm": 33, "efficiency_of_an_ideal_solar_cell_0.5_μm_thick_by_direct_absorption_percent": 23.2}, "ground_state": {"method": "r²SCAN", "program": "dft", "energy_above_hull_meV_per_atom": 23, "magnetic_order": "antiferromagnetic"}, "notes_on_the_results": {"notes": ["Every transition is moved up by 0.15 eV, which makes the least direct gap 0.81 eV, as in HSE06. The band gap in HSE06 is 0.76 eV, and without phonons nothing is absorbed between the two.", "The transition across r²SCAN's least direct gap is weak: its Kane energy 2|p|²/m is 0.02 eV, as a mean over polarisations. The first transition at that point whose mean Kane energy is 1 eV or more lies 1.91 eV higher.", "Some polarisation reaches 1 per μm at 0.82 eV, and at 0.96 eV all of them do, a spread of 0.14 eV. The first polarisation lies at 54° from a and the last at 10° from c, 72° apart.", "Up to 8 eV, the mean ε₂, smoothed by 0.1 eV, has peaks of 9.0 at 1.2 eV, 12 at 1.9 eV and 13 at 3.0 eV.", "Light of 589 nm lies above the direct gap, so the index there is the real part of a complex one, which we haven't tested and which can change fast with the wavelength. The mean index doesn't rise from 656 nm to 486, where it is 3.86 and 3.36, so it has no Abbe number.", "Sunlight (AM1.5G) offers 57.1 mA/cm² above the band gap of 0.76 eV, of which a film 500 nm thick on a mirror, with no reflection at its front, absorbs 52.8. With only the radiative loss of a perfect absorber with that gap, a film's efficiency would be 23.2%.", "The remaining notes are on the crystal's structure and ground state.", "Without a U, the gap in r²SCAN of a compound with moments on an open d shell can be several times too narrow."]}, "run_times": {"this_property": ["HSE06 single point with band energies, 2 runs (22 atoms, 18 k-points, bands at 10 k-points, spin-polarised): 98 s to 2.2 min each on 32 vCPUs (Intel Xeon).", "PBEsol+U single point, 6 runs (22 atoms, 8 k-points, spin-polarised): 16 to 37 s each on 4 vCPUs (Intel Xeon), summing to 2.8 min.", "PBEsol+U search for the lowest filling of the orbitals (22 atoms, 8 k-points, spin-polarised, light settings): 62 s on 4 vCPUs (Intel Xeon).", "r²SCAN single point with independent-particle optics (22 atoms, 90 k-points, 284 bands, k·p interpolation between the k-points, spin-polarised): 5.4 min on 16 vCPUs (Intel Xeon).", "r²SCAN single point with independent-particle optics (22 atoms, 90 k-points, 1 k-point for the optics, 62 empty bands, spin-polarised): 3.0 min on 16 vCPUs (Intel Xeon).", "Together these used 4.5 vCPU-hours."]}}